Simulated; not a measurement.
{"formula": "Ce2O2BrCl", "space_group": "P4mm", "property": "band gap", "method": {"name": "HSE06, without phonons or spin–orbit coupling", "program": "dft", "known_error": "We have no test on such magnets, and in our tests on 44 magnetic insulators of 3d metals HSE06 missed the measured gap by 0.7 eV on average."}, "notes": ["The least direct gap is taken within one spin.", "The remaining notes are on the crystal's structure and ground state.", "r²SCAN+U can choose the wrong magnetic order, or give one to a crystal that really has none."], "caution": "The crystal's structure or ground state is in some doubt; see the notes after the results.", "structure": {"cell": {"a": 4.086, "c": 7.271}, "sites": [["Ce", "1a", 0, 0, 0], ["Ce", "1b", 0.5, 0.5, 0.3287], ["O", "2c", 0.5, 0, 0.1668], ["Br", "1a", 0, 0, 0.5403], ["Cl", "1b", 0.5, 0.5, 0.8181]], "relaxed_in": "r²SCAN+U (U = 1 eV on Ce)", "starting_structure": "a calculated one from the Open Quantum Materials Database"}, "values": {"band_gap_eV": 3.28, "gap_type": "indirect, but nearly direct", "valence_top_at": "Z", "conduction_bottom_at": "Γ", "least_direct_gap_eV": 3.29, "least_direct_gap_at": "Γ", "sizes_of_the_largest_moments_within_atomic_spheres_μB": {"Ce": 0.94}}, "ground_state": {"method": "r²SCAN+U", "program": "dft", "energy_above_hull_meV_per_atom": 5, "band_gap_eV": 1.33, "magnetic_order": "ferromagnetic", "kind_of_order_is_decided_in_this_method": false}, "notes_on_the_results": {"notes": ["Both edges belong to the majority spin.", "HSE06 was started in more than one way, since it can stay in whichever state of an open shell it begins with.", "The run that is given began from a filling of the orbitals that a search in PBEsol+U had found, with a U on the d or f orbitals in its semilocal first stage alone.", "It ends 26 meV per atom below the state that HSE06 reaches from r²SCAN+U's moments alone, on the same structure.", "The remaining notes are on the crystal's structure and ground state.", "The magnetic order is undecided, since the lowest states are too close to rank with confidence.", "The gap depends on the order: in r²SCAN+U and on the same k-points, another state, with opposed spins and no net moment, has a gap that is 0.06 eV wider.", "An order of the f orbitals strains the crystal by up to 0.3% and shifts atoms by up to 0.01 Å, which is averaged out in the structure that is given."]}, "run_times": {"this_property": ["HSE06 single point with band energies, 2 runs (6 atoms, 75 k-points, bands at 7 k-points, spin-polarised): 3.0 to 3.1 min each on 16 vCPUs (Intel Xeon).", "PBEsol+U single point (6 atoms, 18 k-points, spin-polarised): 16 s on 4 vCPUs (Intel Xeon).", "PBEsol+U single point (6 atoms, 18 k-points, spin-polarised): 3 s on 16 vCPUs (Intel Xeon).", "PBEsol+U search for the lowest filling of the orbitals (6 atoms, 18 k-points, spin-polarised, light settings): 46 s on 4 vCPUs (Intel Xeon).", "Together these used 1.7 vCPU-hours."]}}